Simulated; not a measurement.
{"material": "amorphous SiO₂/largely crystalline HfO₂ with an oxide layer of Pb", "family": "dipole layers between amorphous silica and largely crystalline hafnia", "design": {"dopant": "Pb", "codopant": null, "share": 50}, "added_cations_1e14_per_cm2": {"Pb": 7.26}, "method": "Learned potentials made this structure. NEP89 quenched the two films, and PET-MAD relaxed them, and then, with every mass set to 25 u, melted the middle of the stack at 5000 K, held it at 3200 K for 4.5 ps, cooled it to 1400 K in 9 ps and then to 100 K, and relaxed it. r²SCAN at 500 eV (PAW, Γ point, dipole correction) then relaxed it for up to 12 steps, towards 0.12 eV/Å. Atoms tagged 0 stayed where the potentials put them, and those tagged 2 moved as one body. The undoped stacks' and crystalline oxides' values were calculated beforehand in the DFT code, with the same PAW files. A threshold shift is the vacuum step of a blank, which is the same stack with a layer of HfO₂, less this stack's.", "check_against_measurements": "This method missed its check: for six elements, differences between mean shifts were 0.32 V off, where 0.25 was allowed and predicting no change gives 0.44. That supports a large change's direction, and not its size. The other quantities are unchecked. No measured shift was compared for Pb.", "limits": "There is no silicon channel, gate metal or fixed charge, and the layer was put at the interface by hand. The potentials have no explicit long-range electrostatics. PET-MAD's energies favour large dipoles more than r²SCAN's do, so it probably exaggerates differences between layers. The slab's free faces can set its gap. The melt's height is fixed by an assumed volume for each oxide, which the added thickness mostly repeats.", "note": "This is one small glass. Its step scatters from glass to glass by 0.6 to 1.2 V, depending on the layer, so only the mean of many is a prediction. A state's shares are as the DFT code divides it among the atoms, and another division would give other shares.", "zero_of_the_shifts": "The blank only adds HfO₂ to HfO₂, which should shift nothing, yet its vacuum step lies 0.26 ± 0.05 V from that of the stack with no layer, for an unknown cause. So the zero of these shifts is unsure by about that much, and those from the blank were mostly more negative than the measured ones.", "threshold_shift_of_all_cells_V": {"mean": -0.876, "standard_error": 0.071, "cells": 128, "mean_from_the_stack_with_no_layer": -0.611}, "r2SCAN": {"vacuum_step_hafnia_less_silica_eV": -1.099, "slab_gap_eV": 3.607, "highest_filled_state_shares": {"Si": 0.01, "O": 0.69, "Hf": 0.02, "Pb": 0.29}, "lowest_empty_state_shares": {"Si": 0.02, "O": 0.41, "Hf": 0.06, "Pb": 0.51}, "threshold_shift_V": -0.983, "largest_force_left_eV_per_angstrom": 0.097, "dopants": {"Pb": {"effective_coordination_number": 3.55, "oxygen_bond_angstrom": 2.341, "share_of_its_oxygens_on_Si": 0.3, "share_of_its_oxygens_on_Hf": 0.7}}, "Si_O_Si_bridges": 44, "oxygens_on_one_Si": 8, "O_O_bonds": 0}, "structure_from_the_learned_potentials": {"cell_angstrom": [10.5, 10.5, 30.0], "elements": "Si Si Si O O Si O Si O O O O O Si O Si O Si O O O Si O O Si O O O O O Si Si Si O Si Si O Si O O O O Si O Si O O O O O Si Si O O O Si Si O O O Si O O Si O O O O O O O O Hf O O O Hf O O O O O O O O O O O Hf Hf O O O O Hf O Hf Hf Hf Hf Hf O O O O Hf O Hf O Hf Hf O O O O Hf O O Hf O Hf Hf Hf O O Hf Hf O Hf Hf O O O O Hf O O O O O O O O O O O O O O Pb O O Pb Pb Pb Pb Pb O Pb Pb", "tags": "1000001001111010101000100000111111001100000110100011111111101111011010001222122122122221111112211121212112121222112111222112211122122121112212211111111111111111", "positions_angstrom": [[4.977, 4.806, 11.479], [4.351, 6.326, 8.994], [2.448, 8.462, 8.145], [2.838, 4.144, 6.305], [7.627, 9.33, 5.447], [5.653, 1.527, 7.895], [5.28, 0.621, 9.16], [7.677, 0.293, 6.142], [6.146, 0.677, 6.575], [7.923, 5.168, 14.691], [9.716, 7.162, 14.2], [4.202, 5.979, 10.596], [2.987, 9.234, 13.298], [7.079, 5.138, 6.248], [7.671, 9.56, 11.582], [1.261, 4.443, 6.555], [1.007, 3.648, 10.753], [0.442, 7.311, 6.496], [4.273, 9.378, 10.942], [1.574, 8.473, 6.762], [0.241, 3.421, 5.754], [9.214, 2.897, 6.07], [8.935, 5.312, 12.3], [8.537, 1.519, 5.411], [8.112, 7.9, 6.077], [5.745, 7.101, 8.836], [7.882, 7.853, 7.698], [10.353, 6.924, 7.947], [9.148, 4.256, 9.924], [10.056, 10.454, 12.012], [0.087, 7.559, 9.45], [9.043, 10.034, 10.819], [8.169, 5.17, 10.882], [1.361, 4.68, 13.243], [7.291, 6.694, 8.688], [4.309, 4.074, 6.984], [5.619, 9.166, 13.197], [7.174, 8.834, 12.973], [3.362, 9.729, 8.493], [4.557, 2.524, 7.296], [8.149, 4.062, 5.686], [8.451, 0.153, 7.56], [8.473, 1.536, 8.428], [9.603, 8.71, 10.034], [3.97, 10.44, 9.774], [7.405, 5.312, 7.839], [1.489, 8.366, 9.437], [3.285, 7.091, 8.06], [7.002, 2.208, 8.498], [9.685, 7.836, 5.643], [4.271, 9.763, 12.551], [8.488, 6.216, 13.613], [8.069, 6.586, 10.074], [4.627, 5.049, 13.024], [0.06, 2.349, 12.999], [9.872, 0.9, 13.341], [3.688, 2.005, 11.6], [8.89, 0.887, 9.889], [2.537, 2.535, 12.575], [4.376, 4.826, 8.418], [1.138, 3.359, 12.354], [6.607, 4.746, 11.107], [4.541, 3.268, 11.063], [0.259, 4.599, 9.672], [0.984, 4.418, 8.175], [3.064, 1.154, 10.366], [8.602, 1.147, 17.325], [9.368, 2.627, 7.668], [10.464, 0.011, 14.586], [7.318, 6.586, 5.513], [1.026, 5.926, 5.917], [5.529, 4.662, 6.058], [1.311, 9.922, 20.53], [3.835, 6.465, 22.766], [6.322, 1.219, 24.526], [3.835, 9.965, 22.768], [6.314, 2.959, 20.458], [6.364, 6.466, 22.569], [1.117, 6.461, 22.59], [5.231, 6.17, 18.877], [6.321, 4.717, 24.523], [3.522, 1.211, 24.586], [2.465, 4.788, 20.826], [8.762, 8.213, 24.589], [1.076, 4.712, 24.546], [6.322, 8.222, 24.519], [9.091, 2.958, 22.774], [7.958, 4.191, 17.597], [6.412, 10.153, 20.371], [1.209, 6.292, 17.006], [5.615, 8.225, 20.735], [0.07, 6.584, 18.912], [8.092, 6.789, 19.208], [6.364, 9.972, 22.565], [2.374, 6.462, 24.169], [7.648, 4.514, 20.316], [1.34, 6.546, 20.491], [9.255, 4.866, 18.964], [10.209, 1.21, 23.069], [9.262, 1.003, 19.179], [7.615, 9.963, 24.154], [2.526, 8.295, 20.249], [1.118, 9.963, 22.588], [2.386, 3.331, 18.738], [7.616, 1.49, 20.19], [2.373, 2.961, 24.169], [10.452, 4.779, 20.833], [10.206, 4.71, 23.072], [0.008, 8.195, 20.951], [7.614, 6.463, 24.156], [2.373, 9.962, 24.17], [9.091, 9.961, 22.772], [0.183, 9.981, 18.851], [7.375, 7.218, 12.94], [6.366, 2.961, 22.566], [1.204, 2.981, 20.384], [8.381, 8.841, 16.946], [8.231, 9.625, 19.653], [7.614, 2.96, 24.155], [3.522, 8.212, 24.585], [4.953, 4.715, 23.05], [3.781, 4.692, 19.335], [6.533, 6.316, 20.386], [1.119, 2.957, 22.587], [3.837, 2.964, 22.77], [9.38, 8.31, 18.605], [9.589, 8.866, 15.337], [5.202, 1.237, 20.985], [4.952, 8.216, 23.048], [4.954, 1.215, 23.049], [2.562, 6.168, 18.529], [1.078, 8.214, 24.546], [8.76, 4.71, 24.587], [10.099, 2.899, 19.088], [10.207, 8.213, 23.071], [5.154, 4.72, 20.965], [2.378, 1.096, 20.137], [2.303, 6.334, 15.317], [1.078, 1.214, 24.546], [8.764, 1.209, 24.588], [5.074, 3.12, 18.86], [9.092, 6.462, 22.777], [3.521, 4.714, 24.584], [10.475, 1.164, 20.967], [5.513, 10.256, 18.63], [10.483, 4.82, 17.123], [0.296, 8.047, 16.809], [4.538, 0.935, 12.518], [8.377, 1.328, 13.738], [6.759, 2.685, 13.373], [6.614, 2.68, 15.561], [7.913, 9.3, 14.324], [6.797, 0.252, 16.407], [1.802, 7.269, 13.212], [4.148, 8.171, 18.572], [3.622, 1.41, 18.277], [9.188, 3.048, 16.005], [0.379, 6.154, 10.241], [6.325, 4.783, 16.296], [3.14, 4.312, 14.566]]}, "structure_after_r2SCAN": {"cell_angstrom": [10.5, 10.5, 30.0], "elements": "Si Si Si O O Si O Si O O O O O Si O Si O Si O O O Si O O Si O O O O O Si Si Si O Si Si O Si O O O O Si O Si O O O O O Si Si O O O Si Si O O O Si O O Si O O O O O O O O Hf O O O Hf O O O O O O O O O O O Hf Hf O O O O Hf O Hf Hf Hf Hf Hf O O O O Hf O Hf O Hf Hf O O O O Hf O O Hf O Hf Hf Hf O O Hf Hf O Hf Hf O O O O Hf O O O O O O O O O O O O O O Pb O O Pb Pb Pb Pb Pb O Pb Pb", "tags": "1000001001111010101000100000111111001100000110100011111111101111011010001222122122122221111112211121212112121222112111222112211122122121112212211111111111111111", "positions_angstrom": [[5.052, 4.807, 11.429], [4.351, 6.326, 8.994], [2.448, 8.462, 8.145], [2.838, 4.144, 6.305], [7.627, 9.33, 5.447], [5.653, 1.527, 7.895], [5.306, 0.592, 9.142], [7.677, 0.293, 6.142], [6.146, 0.677, 6.575], [8.257, 5.304, 14.624], [10.018, 7.278, 13.975], [4.21, 5.975, 10.595], [3.146, 9.275, 13.337], [7.079, 5.138, 6.248], [7.687, 9.612, 11.506], [1.261, 4.443, 6.555], [1.169, 3.763, 10.734], [0.442, 7.311, 6.496], [4.347, 9.376, 10.956], [1.574, 8.473, 6.762], [0.241, 3.421, 5.754], [9.214, 2.897, 6.07], [9.032, 5.347, 12.214], [8.537, 1.519, 5.411], [8.112, 7.9, 6.077], [5.745, 7.101, 8.836], [7.882, 7.853, 7.698], [10.353, 6.924, 7.947], [9.217, 4.246, 9.893], [10.023, 10.585, 12.016], [0.083, 7.581, 9.446], [9.072, 10.097, 10.803], [8.236, 5.183, 10.819], [1.535, 4.72, 13.272], [7.291, 6.694, 8.688], [4.309, 4.074, 6.984], [5.766, 9.2, 13.217], [7.322, 8.905, 12.94], [3.362, 9.729, 8.493], [4.557, 2.524, 7.296], [8.149, 4.062, 5.686], [8.451, 0.153, 7.56], [8.473, 1.536, 8.428], [9.647, 8.767, 10.04], [4.005, 10.42, 9.778], [7.405, 5.312, 7.839], [1.5, 8.364, 9.436], [3.285, 7.091, 8.06], [7.002, 2.208, 8.498], [9.685, 7.836, 5.643], [4.419, 9.805, 12.565], [8.755, 6.353, 13.493], [8.14, 6.61, 10.032], [4.782, 5.084, 12.982], [0.047, 2.536, 12.829], [9.932, 1.103, 13.305], [3.762, 2.001, 11.605], [8.929, 0.936, 9.872], [2.6, 2.527, 12.576], [4.376, 4.826, 8.418], [1.269, 3.449, 12.33], [6.662, 4.783, 10.992], [4.598, 3.273, 11.053], [0.315, 4.634, 9.672], [0.984, 4.418, 8.175], [3.12, 1.144, 10.38], [9.249, 1.849, 17.12], [9.368, 2.627, 7.668], [10.718, 0.288, 14.466], [7.318, 6.586, 5.513], [1.026, 5.926, 5.917], [5.529, 4.662, 6.058], [2.038, 10.698, 20.29], [4.584, 7.236, 22.541], [7.071, 1.99, 24.3], [4.584, 10.736, 22.542], [7.037, 3.704, 20.238], [7.113, 7.237, 22.343], [1.866, 7.232, 22.364], [5.946, 6.944, 18.677], [7.07, 5.488, 24.297], [4.272, 1.983, 24.361], [3.189, 5.561, 20.62], [9.511, 8.984, 24.363], [1.826, 5.483, 24.32], [7.071, 8.993, 24.293], [9.84, 3.73, 22.549], [8.597, 4.808, 17.476], [7.119, 10.917, 20.164], [1.893, 6.886, 16.801], [6.335, 8.985, 20.535], [0.789, 7.298, 18.693], [8.831, 7.508, 19.069], [7.113, 10.744, 22.339], [3.123, 7.234, 23.944], [8.358, 5.264, 20.155], [2.069, 7.319, 20.264], [9.929, 5.591, 18.829], [10.958, 1.981, 22.843], [9.958, 1.723, 18.932], [8.364, 10.735, 23.928], [3.246, 9.059, 19.996], [1.868, 10.735, 22.363], [3.089, 4.113, 18.508], [8.333, 2.232, 19.97], [3.122, 3.732, 23.943], [11.171, 5.528, 20.611], [10.955, 5.481, 22.846], [0.74, 8.953, 20.719], [8.364, 7.234, 23.93], [3.122, 10.734, 23.944], [9.84, 10.732, 22.547], [0.891, 10.692, 18.607], [7.55, 7.288, 12.905], [7.115, 3.733, 22.341], [1.926, 3.71, 20.144], [9.011, 9.311, 16.78], [8.922, 10.356, 19.407], [8.363, 3.731, 23.93], [4.271, 8.984, 24.36], [5.702, 5.486, 22.824], [4.482, 5.464, 19.13], [7.236, 7.082, 20.189], [1.868, 3.728, 22.361], [4.586, 3.735, 22.545], [10.097, 9.019, 18.414], [9.99, 9.061, 15.086], [5.925, 2.021, 20.77], [5.701, 8.988, 22.822], [5.703, 1.986, 22.823], [3.278, 6.916, 18.294], [1.827, 8.985, 24.321], [9.51, 5.481, 24.361], [10.807, 3.621, 18.883], [10.956, 8.984, 22.846], [5.871, 5.474, 20.74], [3.109, 1.854, 19.869], [2.812, 6.512, 15.069], [1.827, 1.985, 24.32], [9.513, 1.98, 24.362], [5.795, 3.895, 18.623], [9.841, 7.233, 22.551], [4.27, 5.485, 24.358], [11.21, 1.901, 20.734], [6.119, 11.02, 18.487], [11.085, 5.486, 16.957], [0.954, 8.564, 16.438], [4.645, 0.96, 12.501], [8.491, 1.546, 13.896], [7.085, 3.199, 13.523], [6.692, 3.076, 15.657], [8.219, 9.403, 14.169], [7.472, 0.864, 16.154], [2.222, 7.255, 12.952], [4.866, 8.946, 18.296], [4.376, 2.164, 17.964], [9.91, 3.804, 15.884], [0.392, 6.188, 10.238], [6.719, 5.165, 16.428], [3.361, 4.371, 14.568]]}, "run_times": ["melt and quench of 2 cells with the learned potential PET-MAD, 64 runs (160 atoms): 1,930 to 5,071 s each on 4 vCPUs (AMD EPYC, Intel Xeon).", "r²SCAN relaxation, 128 runs (160 atoms): 90 to 915 s each on 16 vCPUs (AMD EPYC, Intel Xeon).", "HSE06 single point, 4 runs (160 atoms): 415 to 471 s each on 16 vCPUs (AMD EPYC)."]}